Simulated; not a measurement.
{"title": "CCl₄ breaking its C–Cl bond, on bare monoclinic ZrO₂(001)", "sort": "an etchant's dissociation", "process": "chemical etching, by neutral molecules or atoms in a vacuum, with no ions, light or solvent", "equation": "the surface + CCl₄(g) → CCl₃ (near the surface, with no covalent bond to it) + Cl (on 2 Zr), where the CCl₃ is held as a cation, with a Bader charge of +0.6", "notation": "A star marks an atom that is bound to the rest of the solid, a dot a dangling bond, and (g) one molecule or atom in the gas.", "surface": "bare monoclinic ZrO₂(001).", "molecules": ["CCl₄, carbon tetrachloride"], "series": [{"series": "A molecule breaks one of its bonds on a bare surface (the surface: bare monoclinic ZrO₂(001))", "what_changes": "the etchant", "here": "CCl₄"}, {"series": "A molecule breaks one of its bonds on a bare surface (the etchant: CCl₄)", "what_changes": "the surface and its site", "here": "bare monoclinic ZrO₂(001)"}], "method": {"slab": "The slab was cut from the bulk crystal, with 4 trilayers, of which the lowest is held. Its back is bare and relaxed. For this record DFT relaxed all but the 24 held atoms of the slab's 96 (Zr₃₂O₆₄), in a periodic cell of 10.26 by 10.46 Å at 90° (1.07 nm²) that is 27.5 Å high.", "dft": "Plane-wave PAW DFT, with a cutoff of 540 eV (around which the plane waves fade out), the Γ point alone, Gaussian smearing of 0.01 eV and a dipole correction. Each gas is one molecule in a box, at the same cutoff. Structures were converged on r²SCAN+rVV10's own forces, to 0.03 eV/Å unless a doubt says otherwise, by our optimiser, in which a learned potential only chooses the next point. Each energy is then a single point with a search for lower electronic states, magnetic ones included. The values in HSE06-D3(BJ), rev-vdW-DF2 and RPBE are such single points on r²SCAN+rVV10's structures, and not those methods' own minima or saddles. RPBE has no dispersion term, so can put a state that dispersion binds, as it does a large adsorbed molecule, far too high.", "search": "Paths were searched with the potential PET-MAD (PET-MAD-S 1.6, learned from r²SCAN without spin), with D3(BJ) added. From 8 choices of reacting atoms it relaxed 94 poses with the bonds half made, tried to climb from 0 of them to saddles, and drove the bonds from 10 other starts, and found 3 paths, repeats included. 4 of the lowest paths were then tried in DFT. The record gives one that runs downhill from the gas if there is one, and otherwise the lowest, preferring those without side reactions. Each saddle has a negative curvature in DFT, and was followed down on both sides. A lower path, or another reaction altogether, may exist. Any barrier between the gas and the path's start wasn't searched for in DFT. Beside those counts, a second search from 20 new starts, with another learned potential, offered DFT two further paths. The path that is given came from it. The lowest product was sought from poses of the whole gas, and then by 645 relaxations in another learned potential, with the fragments set down at random sites or as in like cases' products. DFT relaxed 5 of the forms that those searches gave. The times that are listed leave out those searches' runs on the potentials.", "zero_point_terms": "They are harmonic, from the vibrations of 12 atoms at and around the reacting bonds, with all the others held.", "warnings": "The optimiser's points go through the program's interface for dynamics, which can warn of a trajectory's energy whenever the search jumps to an unrelated structure. A real change of electronic state at a given structure shows against its single point, and is then listed as a doubt."}, "known_errors": ["This sort of step hasn't been checked against measurements. Where 17 saddles from the same search were set against experiments, mostly for small molecules on silicon and metals, r²SCAN+rVV10's energy from the gas was off by 0.38 eV on average (70% of their mean size), and too low in 16.", "In a random 44 steps with a whole barrier, a harder search from another seed moved that by a mean 0.04 eV (3%), and lowered no highest saddle by over 0.05 eV, but in two it found only a barrier 0.3 or 0.5 eV (5 or 48%) higher. Of eight with a partial or stray path, it lowered one by 1.05 eV (75% of those barriers' mean). Of 11 with no barrier, it gave a saddle in one. ", "Energies are electronic ones, extrapolated to no smearing, with no zero-point, thermal or entropy terms and no spin–orbit coupling. They hold for this slab and coverage, and the slab's size wasn't varied for this case.", "The usual search tries only some starts, at nearby pairs of sites, so for a dissociation it can miss a much easier route, such as an attack from another side or by a farther atom."], "doubts": ["Some of these results are doubtful; see the notes after them."], "reacting_bonds": {"mechanism_searched": "One C–Cl bond parts. The halves were drawn towards open atoms of the surface, but are free to end anywhere, or to part further.", "site_and_mechanism": "with Cl drawn to Zr and C to O", "bonds_to_break": ["Cl98–C97"], "pairs_that_the_search_drew_together": ["Zr85–Cl98", "O93–C97"]}, "outcome": "One saddle was found on the path. The lowest product found with no other bond of the gas parted is CCl₃ (on 1 O and 2 Zr) + Cl (on 1 Zr).", "values": [{"quantity": "barrier", "definition": "The energy of the saddle less that of the path's start.", "eV": {"r²SCAN+rVV10": 0.65, "HSE06-D3(BJ)": 0.93, "rev-vdW-DF2": 0.62, "RPBE": 0.84}, "agreement": "The slab's 3 methods with dispersion span 0.31 eV, or 48% of r²SCAN+rVV10's value.", "zero_point_term_to_add_eV": {"r²SCAN+rVV10": 0.0}}, {"quantity": "saddle's energy from the gas", "definition": "The energy of the saddle less that of the reactants apart. It's negative where the saddle lies below the gas's level.", "eV": {"r²SCAN+rVV10": 0.01, "HSE06-D3(BJ)": 0.26, "rev-vdW-DF2": 0.14, "RPBE": 1.21}, "agreement": "The slab's 3 methods with dispersion agree on the sign, and span 0.25 eV.", "zero_point_term_to_add_eV": {"r²SCAN+rVV10": 0.01}}, {"quantity": "reverse barrier", "definition": "The energy of the saddle less that of the path's end.", "eV": {"r²SCAN+rVV10": 0.1, "HSE06-D3(BJ)": 0.15, "rev-vdW-DF2": 0.08, "RPBE": 0.08}, "agreement": "The slab's 3 methods with dispersion span 0.07 eV.", "zero_point_term_to_add_eV": {"r²SCAN+rVV10": -0.01}}, {"quantity": "largest rise", "definition": "Each method's own largest rise from one state to a later one, between the reactants and the products, among the states that it calculated. In r²SCAN+rVV10 it's from the path's start to the saddle.", "eV": {"r²SCAN+rVV10": 0.65, "HSE06-D3(BJ)": 0.93, "rev-vdW-DF2": 0.62, "RPBE": 1.21}, "agreement": "The slab's 3 methods with dispersion span 0.31 eV, or 48% of r²SCAN+rVV10's value.", "zero_point_term_to_add_eV": {"r²SCAN+rVV10": 0.0}}, {"quantity": "adsorption energy", "definition": "The energy of the path's start less that of the reactants apart. It's negative where the gas binds, before it reacts. Only places near the reacting sites were searched.", "eV": {"r²SCAN+rVV10": -0.64, "HSE06-D3(BJ)": -0.67, "rev-vdW-DF2": -0.48, "RPBE": 0.36}, "agreement": "The slab's 3 methods with dispersion agree on the sign, and span 0.19 eV, or 30% of r²SCAN+rVV10's value. RPBE, without dispersion, has the opposite sign to r²SCAN+rVV10.", "zero_point_term_to_add_eV": {"r²SCAN+rVV10": 0.01}}, {"quantity": "reaction energy", "definition": "The energy of the path's end less that of the reactants apart. It's negative where the step releases energy. The product is the minimum in which this path ends, and may not be the lowest.", "eV": {"r²SCAN+rVV10": -0.09, "HSE06-D3(BJ)": 0.11, "rev-vdW-DF2": 0.06, "RPBE": 1.12}, "agreement": "The slab's 3 methods with dispersion disagree on the sign, and span 0.20 eV. RPBE, without dispersion, has the opposite sign to r²SCAN+rVV10.", "zero_point_term_to_add_eV": {"r²SCAN+rVV10": 0.02}}, {"quantity": "reaction energy to the lowest product found", "definition": "The energy of the same bond's splitting, to the lowest product of a separate search over sites and conformers, which a learned potential proposed and DFT relaxed. No path to that product was calculated. This case's series take this value. In it C97 is bonded to O95, Cl101, Cl100 and Cl99; Cl98 is bonded to Zr85. The lowest product also has Zr87–O92 formed, and Zr85–O92 parted, which its energy includes.", "eV": {"r²SCAN+rVV10": -4.01, "HSE06-D3(BJ)": -4.24, "rev-vdW-DF2": -3.45, "RPBE": -1.99}, "agreement": "The slab's 3 methods with dispersion agree on the sign, and span 0.79 eV, or 20% of r²SCAN+rVV10's value. RPBE, without dispersion, has the same sign as r²SCAN+rVV10."}], "rate_constants": {"about": "log₁₀ of rates in s⁻¹ over one saddle at one site, by harmonic transition-state theory. Each takes its method's energies, and r²SCAN+rVV10's quantum vibrations of the atoms that the zero-point terms cover, with those under 50 cm⁻¹ raised to that. The spread is that of the methods with dispersion. It isn't the whole error, since tunnelling, other paths, anharmonic motion and the other atoms' entropy are left out. None is given where a barrier is too low for the theory, or from a molecule that the method binds by under 3kT. They haven't been checked against measurements, and aren't rates of growth or etching.", "tables": [{"of": "From the gas over the saddle. It's for a free site and an ideal gas at 1 Torr, and holds while adsorbed molecules mostly desorb again. None is given where they would mostly fill the site.", "rates": [{"celsius": 25, "log10_per_second": {"r²SCAN+rVV10": 0.2, "HSE06-D3(BJ)": -4.0, "rev-vdW-DF2": -1.9, "RPBE": -19.9}, "spread_in_decades": 4.2}, {"celsius": 250, "log10_per_second": {"r²SCAN+rVV10": 0.9, "HSE06-D3(BJ)": -1.5, "rev-vdW-DF2": -0.4, "RPBE": -10.6}, "spread_in_decades": 2.4}, {"celsius": 600, "log10_per_second": {"r²SCAN+rVV10": 1.4, "HSE06-D3(BJ)": -0.1, "rev-vdW-DF2": 0.6, "RPBE": -5.5}, "spread_in_decades": 1.5}]}, {"of": "From the path's start over the saddle. The molecule can desorb instead, so this doesn't rank gases by how readily they react.", "rates": [{"celsius": 25, "log10_per_second": {"r²SCAN+rVV10": 1.3, "HSE06-D3(BJ)": -3.4, "rev-vdW-DF2": 1.8, "RPBE": null}, "spread_in_decades": 5.2}, {"celsius": 250, "log10_per_second": {"r²SCAN+rVV10": 6.1, "HSE06-D3(BJ)": 3.5, "rev-vdW-DF2": 6.4, "RPBE": null}, "spread_in_decades": 2.9}, {"celsius": 600, "log10_per_second": {"r²SCAN+rVV10": 8.7, "HSE06-D3(BJ)": 7.1, "rev-vdW-DF2": 8.8, "RPBE": null}, "spread_in_decades": 1.7}]}, {"of": "Backwards from the path's end over the saddle.", "rates": [{"celsius": 25, "log10_per_second": {"r²SCAN+rVV10": 10.7, "HSE06-D3(BJ)": 9.8, "rev-vdW-DF2": 10.9, "RPBE": 10.9}, "spread_in_decades": 1.1}, {"celsius": 250, "log10_per_second": {"r²SCAN+rVV10": 11.4, "HSE06-D3(BJ)": 10.9, "rev-vdW-DF2": 11.5, "RPBE": 11.5}, "spread_in_decades": 0.6}, {"celsius": 600, "log10_per_second": {"r²SCAN+rVV10": 11.7, "HSE06-D3(BJ)": 11.4, "rev-vdW-DF2": 11.8, "RPBE": 11.8}, "spread_in_decades": 0.4}]}]}, "states": {"about": "All of these are r²SCAN+rVV10's, unless a key names another method. An atom's number is its place in the cell, and a bonded neighbour is any atom within about 1.3 times the sum of the covalent radii, which at a saddle can be a mere contact. Energies count from the surface before the step, with any arriving gas far away. An imaginary wavenumber is from DFT's curvature along a direction that the optimiser's model gave, so its size is a lower limit. A slab's gap and edges are those of the whole thin slab at its k-points, surface states and underside included, so they aren't the material's own. Where a molecule has no bound empty level, its LUMO is a state of its box. The dipole is the whole cell's, and is positive where its positive end is on top.", "in_order": [{"state": "the surface before the step", "is": "a minimum", "bonded_neighbours_Å": {"Zr85": "O77 1.97, O93 1.99, O74 2.07, O92 2.10, O69 2.29", "O93": "Zr85 1.99, Zr81 2.07"}, "bader_charges_e": {"Zr85": 2.61, "O93": -1.27}, "gap_eV": {"r²SCAN+rVV10": 3.98, "HSE06-D3(BJ)": 5.06}, "band_edges_from_the_vacuum_eV": {"r²SCAN+rVV10": {"highest_filled": -7.34, "lowest_empty": -3.35}, "HSE06-D3(BJ)": {"highest_filled": -8.04, "lowest_empty": -2.98}}, "dipole_e_Å": 0.0}, {"state": "the arriving gas", "is": "a molecule of CCl₄", "lengths_Å": {"Cl98–C97": 1.77}, "bonded_neighbours_Å": {"C97": "Cl99 1.77, Cl100 1.77, Cl101 1.77, Cl98 1.77", "Cl98": "C97 1.77"}, "bader_charges_e": {"C97": 0.54, "Cl98": -0.13}, "homo_lumo_gap_eV": {"r²SCAN+rVV10": 5.31, "HSE06-D3(BJ)": 6.55}}, {"state": "the path's start", "is": "a minimum", "energy_eV": -0.64, "lengths_Å": {"Cl98–C97": 1.81, "Zr85–Cl98": 3.05, "O93–C97": 3.35}, "bonded_neighbours_Å": {"Zr85": "O77 1.97, O93 2.01, O74 2.06, O92 2.14, O69 2.37, Cl98 3.05, Cl100 3.16", "O93": "Zr85 2.01, Zr81 2.04", "C97": "Cl99 1.75, Cl101 1.76, Cl100 1.79, Cl98 1.81", "Cl98": "C97 1.81, Zr85 3.05"}, "bader_charges_e": {"Zr85": 2.61, "O93": -1.27, "C97": 0.52, "Cl98": -0.17, "sum over the atoms from the gas": 0.0}, "gap_eV": {"r²SCAN+rVV10": 3.65, "HSE06-D3(BJ)": 4.89}, "dipole_e_Å": 0.33, "other_bonds_since_the_reactants": "Zr85–Cl100 formed"}, {"state": "the saddle", "is": "a saddle", "energy_eV": 0.01, "lengths_Å": {"Cl98–C97": 3.07, "Zr85–Cl98": 2.62, "O93–C97": 3.36}, "imaginary_wavenumber_per_cm": 46, "bonded_neighbours_Å": {"Zr85": "O77 2.00, O74 2.07, O93 2.08, O92 2.12, O69 2.32, Cl98 2.62", "O93": "Zr81 2.03, Zr85 2.08", "C97": "Cl100 1.64, Cl99 1.66, Cl101 1.67", "Cl98": "Zr85 2.62, Zr82 2.78"}, "bader_charges_e": {"Zr85": 2.63, "O93": -1.25, "C97": 0.48, "Cl98": -0.66, "sum over the atoms from the gas": -0.04}, "gap_eV": {"r²SCAN+rVV10": 0.71, "HSE06-D3(BJ)": 1.33}, "dipole_e_Å": 1.02, "other_bonds_since_the_reactants": "Zr82–Cl98 formed"}, {"state": "the path's end", "is": "a minimum", "energy_eV": -0.09, "lengths_Å": {"Cl98–C97": 3.6, "Zr85–Cl98": 2.56, "O93–C97": 3.63}, "bonded_neighbours_Å": {"Zr85": "O77 2.01, O74 2.05, O92 2.08, O93 2.14, O69 2.39, Cl98 2.56", "O93": "Zr81 2.07, Zr85 2.14", "C97": "Cl100 1.63, Cl101 1.67, Cl99 1.67", "Cl98": "Zr85 2.56, Zr82 2.76"}, "bader_charges_e": {"Zr85": 2.63, "O93": -1.19, "C97": 0.45, "Cl98": -0.71, "sum over the atoms from the gas": -0.1}, "gap_eV": {"r²SCAN+rVV10": 1.28, "HSE06-D3(BJ)": 2.04}, "dipole_e_Å": 0.87, "other_bonds_since_the_reactants": "Zr82–Cl98 formed"}]}, "structures": {"about": "Positions in Å of the reacting groups and the atoms that hold them, with the vacuum along +z. The minima and saddles are r²SCAN+rVV10's. The slab is periodic in its plane, so two bonded atoms may be printed a cell apart.", "the path's start": "O69 2.91 1.26 13.38; O74 3.21 -1.28 14.03; O77 5.31 1.52 14.33; Zr81 1.64 2.80 14.88; Zr82 1.61 -2.37 14.90; Zr85 4.08 0.22 15.15; O92 5.71 -1.07 15.66; O93 2.78 1.51 15.97; C97 3.84 0.07 18.80; Cl98 3.36 -1.29 17.71; Cl99 2.47 1.11 19.12; Cl100 5.17 0.98 18.02; Cl101 4.44 -0.64 20.30", "the saddle": "O69 2.92 1.23 13.40; O74 3.22 -1.31 14.00; O77 5.31 1.52 14.34; Zr81 1.60 2.86 14.86; Zr82 1.67 -2.38 14.99; Zr85 4.04 0.20 15.15; O92 5.71 -1.00 15.66; O93 2.87 1.72 15.96; C97 1.24 0.92 18.79; Cl98 2.88 -1.07 17.13; Cl99 -0.12 1.26 17.91; Cl100 2.53 1.94 18.71; Cl101 1.21 -0.33 19.89", "the path's end": "O69 2.89 1.23 13.41; O74 3.24 -1.31 14.00; O77 5.28 1.53 14.34; Zr81 1.60 2.85 14.83; Zr82 1.65 -2.34 15.02; Zr85 4.10 0.14 15.16; O92 5.79 -0.98 15.63; O93 2.88 1.70 15.98; C97 0.70 0.95 18.78; Cl98 3.06 -1.18 17.10; Cl99 -0.83 1.43 18.30; Cl100 1.98 1.74 18.17; Cl101 0.87 -0.50 19.58"}, "notes_on_the_results": {"doubts": ["At the saddle none of the step's own bonds is clearly forming or breaking: each is either well beyond a bond's length or little changed by the unstable mode, in which Cl99 moves most. So it's either a very loose saddle or that of another motion on the way, such as a group's turning. Values that rest on it are this path's, and a better path may lie lower."]}, "run_times": ["search for the step's paths with the learned potential PET-MAD and D3(BJ) (101 atoms): 2,479 s on 16 vCPUs (Intel Xeon).", "starts for a second search with the learned potential PET-MAD and D3(BJ) (101 atoms): 507 s on 8 vCPUs (AMD EPYC).", "searches for saddles and their ends with a learned potential, and not DFT (101 atoms): 122 s on one shared H100.", "single points on a second search's paths with the learned potential PET-MAD and D3(BJ) (101 atoms): 132 s on 4 vCPUs (AMD EPYC).", "r²SCAN+rVV10 relaxation, with the learned potential PET-MAD choosing the steps, 9 runs (96 to 101 atoms): 38 to 268 s each on 16 vCPUs (AMD EPYC, AMD EPYC 9755, Intel Xeon, Intel Xeon 6975P-C).", "r²SCAN+rVV10 single point, with a search for lower electronic states, 12 runs (96 to 101 atoms): 88 to 212 s each on 16 vCPUs (AMD EPYC, AMD EPYC 9755, Intel Xeon, Intel Xeon 6975P-C).", "r²SCAN+rVV10 relaxation of a molecule in the DFT code, with the learned potential PET-MAD choosing the steps (5 atoms): 26 s on 8 vCPUs (AMD EPYC).", "r²SCAN+rVV10 single point of a molecule in the DFT code, with a search for lower electronic states (5 atoms): 29 s on 8 vCPUs (AMD EPYC).", "r²SCAN+rVV10 search for saddles and their ends in the DFT code, with the learned potential PET-MAD choosing the steps (101 atoms): 1,362 s on 16 vCPUs (Intel Xeon).", "rev-vdW-DF2 single point, with a search for lower electronic states, 2 runs (96 to 101 atoms): 55 to 67 s each on 16 vCPUs (AMD EPYC 9755).", "RPBE single point, with a search for lower electronic states, 2 runs (96 to 101 atoms): 40 to 46 s each on 16 vCPUs (AMD EPYC 9755).", "HSE06-D3(BJ) single point, with a search for lower electronic states, 2 runs (96 to 101 atoms): 14 to 18 s each on one H100.", "ωB97M-V single point, with a search for lower electronic states (101 atoms): 43 s on one H100.", "rev-vdW-DF2 single point of a molecule in the DFT code, with a search for lower electronic states (5 atoms): 22 s on 8 vCPUs (AMD EPYC).", "RPBE single point of a molecule in the DFT code, with a search for lower electronic states (5 atoms): 11 s on 8 vCPUs (AMD EPYC).", "HSE06-D3(BJ) single point of a molecule in the DFT code, with a search for lower electronic states (5 atoms): 22 s on 8 vCPUs (AMD EPYC).", "rev-vdW-DF2 single points on 3 structures in the DFT code, with a search for lower electronic states (101 atoms): 185 s on 16 vCPUs (Intel Xeon).", "RPBE single points on 3 structures in the DFT code, with a search for lower electronic states (101 atoms): 220 s on 16 vCPUs (AMD EPYC 9755).", "HSE06-D3(BJ) single points on 3 structures in the DFT code, with a search for lower electronic states (101 atoms): 44 s on one H100.", "r²SCAN+rVV10 force constants by finite differences in the DFT code, 4 runs (96 to 101 atoms): 248 to 937 s each on 16 vCPUs (AMD EPYC, AMD EPYC 9755, Intel Xeon).", "r²SCAN+rVV10 force constants by finite differences in the DFT code (5 atoms): 99 s on 8 vCPUs (AMD EPYC)."]}